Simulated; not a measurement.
{"formula": "TiBiSb", "space_group": "Fmmm", "property": "relaxed structure and formation energy", "method": {"name": "r²SCAN", "program": "dft", "known_error": "On compounds other than oxides and halides in our tests, it missed measured formation enthalpies by 0.06 eV per atom and volumes by 1.6% on average. Its competing phases and elements may have used any of our builds. Put on one zero, their energies agreed within 0.13 meV per atom in nine of ten, but about one magnetic run in fifty ended in another state."}, "notes": ["A learned potential took the relaxation's first steps, and DFT finished it. No distortion of lower symmetry was looked for, except any that an order of spins or orbitals brings, so the crystal may be unstable against one.", "The values with spin–orbit coupling rest on a further run, with no atom moved. All the others leave it out. In our tests on four compounds of Pb, formation energies lay 0.12 eV per atom below measured enthalpies on average without the coupling, and 0.03 below with it.", "The hull is built from a list of measured and predicted phases of these elements, in the same method. Most of those were relaxed by a learned potential and then loosely by DFT, which in a few left the potential's cell as it was.", "In our tests the cohesive energies of 22 transition metals missed by 0.4 eV per atom on average, and a compound carries its elements' errors in proportion.", "Without spin–orbit coupling, which lowers free atoms of Tl, Pb, Bi and Po, the cohesive energy is too high.", "The states at the Fermi level are averaged over about 0.1 eV.", "Our list of phases has no other structure of this formula, so none was compared."], "values": {"formation_energy_eV_per_atom": -0.275, "energy_above_hull_meV_per_atom": 103, "cohesive_energy_eV_per_atom": 3.45, "band_gap_eV": 0.0, "states_at_fermi_level_per_eV_per_atom": 0.29, "unenhanced_sommerfeld_coefficient_mJ_per_K2_per_mol_of_atoms": 0.69, "density_g_per_cm3": 9.13, "volume_Å3_per_atom": 22.95, "magnetic_order": "none", "formation_energy_with_spin_orbit_eV_per_atom": -0.248, "band_gap_with_spin_orbit_eV": 0.0, "states_at_fermi_level_with_spin_orbit_per_eV_per_atom": 0.31, "dimensions_of_bonding": 3, "is_polar": false, "nearest_neighbours_Å": {"Ti–Ti": 2.93, "Ti–Sb": 2.96, "Ti–Bi": 3.0}, "neighbours": {"Ti": "2 Ti at 2.93 Å, 4 Sb at 2.96 Å and 4 Bi at 3.00 Å", "Bi": "4 Ti at 3.00 Å and 3 Bi (1 at 3.00 and 2 at 3.43 Å)", "Sb": "4 Ti at 2.96 Å and 3 Sb (1 at 2.99 and 2 at 3.50 Å)"}, "shortest_distances_of_other_pairs_Å": {"Bi–Sb": 3.61}, "lowest_mixture_of_other_formulas": [{"formula": "TiSb", "space_group": "P6_3/mmc", "share_of_atoms": 0.667, "formation_energy_eV_per_atom": -0.567, "structure_is_from": "the Materials Project"}, {"formula": "Bi", "share_of_atoms": 0.333}], "energy_above_that_mixture_meV_per_atom": 103}, "structure": {"cell": {"a": 5.86, "b": 9.566, "c": 9.825}, "sites": [["Ti", "8f", 0.25, 0.25, 0.25], ["Bi", "8h", 0, 0.1568, 0], ["Sb", "8i", 0, 0, 0.3478]], "relaxed_in": "r²SCAN", "before_relaxation": {"source": "a calculated one from the Open Quantum Materials Database", "space_group": "Fmmm", "cell": {"a": 5.84, "b": 9.629, "c": 9.872}, "sites": [["Ti", "8f", 0.25, 0.25, 0.25], ["Bi", "8h", 0, 0.1576, 0], ["Sb", "8i", 0, 0, 0.3457]]}}, "notes_on_the_results": {"notes": ["The formation energy is relative to ω-Ti (lower in r²SCAN than its usual form), rhombohedral Bi and rhombohedral Sb.", "No lower state came from starting with parallel or opposed spins.", "It has no gap, as the valence and conduction bands overlap, by at least 0.63 eV.", "With spin–orbit coupling it has no gap, as the valence and conduction bands overlap by at least 0.63 eV. Without it there is none, as they overlap by at least 0.63 eV. The two overlaps come from different k-points, so a change in them needn't all be the coupling's."]}, "run_times": {"relaxation_and_ground_state": ["The learned potential PET-MAD, first guess at the structure, which DFT may not use (6 atoms): 9 s on 4 vCPUs (AMD EPYC).", "r²SCAN single point, 12 runs: from 8 s (6 atoms, 4×4×4 k-mesh, spin-polarised) to 23 s (12 atoms, 128 k-points, spin-polarised, light settings) on 4 vCPUs (Intel Xeon), summing to 3.1 min.", "r²SCAN relaxation (6 atoms, 256 k-points, 5 steps): 17 s on 4 vCPUs (Intel Xeon).", "r²SCAN single point with band energies, 2 runs (6 atoms, 7×7×7 k-mesh): 11 s (bands at 280 k-points) and 11 s (bands at 867 k-points) on 16 vCPUs.", "r²SCAN single point with band energies, 2 runs (6 atoms, 7×7×7 k-mesh, bands at 10 k-points): 10 s each on 4 vCPUs (Intel Xeon).", "r²SCAN single point with density of states (6 atoms, 5×5×5 k-mesh, 10×10×10 k-mesh for the density of states): 17 s on 4 vCPUs (Intel Xeon).", "r²SCAN+SOC single point with density of states (6 atoms, 5×5×5 k-mesh, 10×10×10 k-mesh for the density of states): 18 s on 16 vCPUs (Intel Xeon).", "r²SCAN+SOC single point with band energies (6 atoms, 5×5×5 k-mesh, bands at 12 k-points): 16 s on 4 vCPUs (Intel Xeon).", "Together these used 28 vCPU-minutes."]}}